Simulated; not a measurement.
{"formula": "LaMg2Rh2", "space_group": "I4/mmm", "property": "electric field gradients and quadrupole couplings", "method": {"name": "r²SCAN", "program": "dft", "known_error": "In our tests on 74 crystals, 83 quadrupole couplings of various elements lay typically 10% from the measured ones, and within 25% four times in five, though small ones can be far off."}, "notes": ["The gradients are for atoms at rest. Vzz is the tensor's principal value of largest size. A coupling is the size of eQVzz/h, for the isotope's tabulated quadrupole moment Q (Stone, IAEA, INDC(NDS)-0833, 2021)."], "caution": "Some of these results are doubtful; see the notes after them.", "values": {"sites": {"La": {"Vzz_1e21_V_per_m2": 7.25, "asymmetry": 0.0, "Vzz_axis": "along c", "isotope": "139La", "quadrupole_coupling_size_MHz": 36.1, "highest_NQR_line_MHz": 7.74}, "Mg": {"Vzz_1e21_V_per_m2": 0.16, "asymmetry": 0.0, "isotope": "25Mg", "quadrupole_coupling_size_MHz": 0.78, "highest_NQR_line_MHz": 0.234}, "Rh": {"Vzz_1e21_V_per_m2": -3.05, "asymmetry": 0.0}}}, "structure": {"cell": {"a": 4.151, "c": 11.855}, "sites": [["La", "2a", 0, 0, 0], ["Mg", "4d", 0, 0.5, 0.25], ["Rh", "4e", 0, 0, 0.3927]], "relaxed_in": "r²SCAN", "starting_structure": "a calculated one from the Alexandria database"}, "ground_state": {"method": "r²SCAN", "program": "dft", "energy_above_hull_meV_per_atom": 57, "magnetic_order": "none"}, "notes_on_the_results": {"notes": ["At Mg and Rh, a coarser mesh of k-points may change the gradient by up to a quarter, or by 0.04 × 10²¹ V/m² where it is small.", "The remaining notes are on the crystal's structure and ground state.", "Another structure of this formula, one from Alexandria in space group P4/mbm, lies 11 meV per atom below the crystal."]}, "run_times": {"this_property": ["r²SCAN single point with electric field gradients, 2 runs (5 atoms): 23 s (1,944 k-points) and 47 s (4,000 k-points) on 4 vCPUs (Intel Xeon)."]}}